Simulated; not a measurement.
{"formula": "BaSi2O5", "space_group": "C2/c", "property": "point defect", "of": {"defect": "N on O's site", "site": ["O", "8f", 0.2369, 0.4354, 0.7806]}, "method": {"name": "HSE06 supercell at one k-point, with the atoms held where r²SCAN left them after a search in PBEsol, and corrected for its size", "program": "VASP 6.6.1, with our DFT code for the band gap and the permittivities, and pydefect 0.10.1 for the correction", "known_error": "Only two deep acceptors' levels were checked, which were 0.06 and 0.13 eV deeper than measured."}, "notes": ["Each charge's spin was chosen at a k-point that splits degenerate levels, and in PBEsol unless another came close there, so a higher one may be the true one. Only the nearest neighbours are listed, so longer bonds may be left out.", "The remaining notes are on the crystal's structure and ground state.", "The gap in r²SCAN is typically 20 to 30% too narrow, by our tests."], "caution": "Some of these results are doubtful; see the notes after them.", "structure": {"cell": {"a": 23.231, "b": 4.657, "c": 13.655, "beta": 97.53}, "sites": [["Ba", "4a", 0, 0, 0], ["Ba", "8f", 0.1638, 0.4523, 0.4362], ["Si", "8f", 0.0664, 0.1069, 0.7711], ["Si", "8f", 0.1022, 0.4116, 0.1504], ["Si", "8f", 0.237, 0.3758, 0.1795], ["O", "4e", 0, 0.77, 0.25], ["O", "8f", 0.0705, 0.4665, 0.5498], ["O", "8f", 0.0693, 0.1217, 0.1807], ["O", "8f", 0.0864, 0.0064, 0.3789], ["O", "8f", 0.1077, 0.3792, 0.7476], ["O", "8f", 0.1687, 0.322, 0.1355], ["O", "8f", 0.2297, 0.0072, 0.9061], ["O", "8f", 0.2369, 0.4354, 0.7806]], "relaxed_in": "r²SCAN", "starting_structure": "a measured one from the Crystallography Open Database"}, "values": {"host_band_gap_eV": 6.57, "stable_charges": [1, 0, -1], "transition_levels": [{"charges": "+1/0", "above_valence_band_eV": 0.64, "below_conduction_band_eV": 5.93}, {"charges": "0/-1", "above_valence_band_eV": 2.57, "below_conduction_band_eV": 4.0}]}, "ground_state": {"method": "r²SCAN", "program": "our DFT code", "energy_above_hull_meV_per_atom": 0, "magnetic_order": "none"}, "notes_on_the_results": {"notes": ["Charges from +1 to −1 were calculated, in a supercell of 96 atoms whose images lie 9.3 Å apart. There, at one mean-value k-point, away from Γ, VASP relaxed twelve defect structures with PBEsol, and then, with r²SCAN, the best at each charge that the defect held. A relaxation stops, often at its first step in the second functional, once it is predicted to gain under 4 meV more in the first or 8 meV in the second, and that gain is counted. One that runs out of steps may have up to 50 meV left. The size correction (after Kumagai and Oba) uses a static permittivity of 6.7 to 9.2 by axis. Of three sites it is on the one that is lowest at a charge of −1, by 0.07 and 0.93 eV in PBEsol. Its other charges were started only there, and on another site its levels may differ. Of the eight sites that O has, only three were calculated.", "VASP then ran HSE06 on three of the defect's structures and on the perfect cell, with the atoms held. Those are the states that were stable in r²SCAN or might become so, and the hybrid hasn't tested any other charge. The valence-band top is the perfect cell's highest level, moved by r²SCAN's step from its k-point to the true top, and the gap of 6.6 eV is HSE06's by our DFT code.", "As the Fermi level rises through the gap, the defect's charge goes from +1 to 0, then −1. (+1/0) lies 0.64 eV above the valence-band top and 5.93 eV below the conduction-band bottom. (0/−1) lies 2.57 eV above the valence-band top and 4.00 eV below the conduction-band bottom.", "Counting from the valence-band top, the study from r²SCAN's energies, in the same gap, has (+1/0) at 0.87 eV; (0/−1) at 2.64 eV.", "At a charge of −1, it has 2 Si at 1.64 Å, where O had 2 Si at 1.64 Å. At a charge of 0, with one unpaired electron and 80% of the atoms' spin on one N, it has 2 Si at 1.72 Å, where O had 2 Si at 1.64 Å. At a charge of +1, with two unpaired electrons and 67% of the atoms' spin on one N, it has 2 Si at 1.75 Å, where O had 2 Si at 1.64 Å.", "At a charge of +1, HSE06 leaves a force of 0.8 eV/Å, net of any in the perfect cell, on an atom, so that state might gain up to some tenths of an eV by relaxing.", "In the study in r²SCAN, the last hole at a charge of +1 is bound hardly more deeply, if at all, than one that traps itself in the perfect crystal, which gains 1.19 eV with its self-interaction avoided. So it may belong or pass to the host, and that charge may not be stable. HSE06 often makes so wide a gap too narrow, by a few tenths of an eV or, in the widest, by over 2 eV, so levels may lie further from one edge or both than is given, and one just inside the true gap may be missed.", "Another form of this crystal is 5 meV per atom lower, so this one may be unstable to a distortion that this supercell can't hold."]}, "run_times": {"this_property": ["Our DFT code, r²SCAN single point (48 atoms, 15 k-points): 13 s on 16 vCPUs (AMD EPYC).", "Our DFT code, HSE06 single point (48 atoms, 10 k-points): 2.6 min on 32 vCPUs (AMD EPYC).", "Our DFT code, r²SCAN single point with band energies (48 atoms, 48 k-points, bands at 4 k-points): 21 s on 16 vCPUs (AMD EPYC).", "Our DFT code, r²SCAN DFPT Γ-point phonons, permittivity and Born charges with their ground state (48 atoms, 15 k-points, further k-points of its own for the field's response): 2.3 min on 16 vCPUs (AMD EPYC).", "pydefect, finite-size charge corrections, 13 runs: 2 to 4 s each on 4 vCPUs, summing to 33 s.", "Its runs, timed or not, include those on the perfect crystal, and the semilocal search for the defect's structures."]}}